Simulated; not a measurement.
{"formula": "SrBiO2Br", "space_group": "Cmcm", "property": "point defect", "of": {"defect": "La on Sr's site"}, "method": {"name": "HSE06 supercell at one k-point, with the atoms held where r²SCAN left them after a search in PBEsol, and corrected for its size", "program": "VASP 6.6.1, with our DFT code for the band gap and the permittivities, and pydefect 0.10.1 for the correction"}, "notes": ["Charges from +1 to −1 were calculated, in a supercell of 60 atoms whose images lie 11.3 Å apart. There, at one mean-value k-point, away from Γ, VASP relaxed nine defect structures with PBEsol, and then, with r²SCAN, the best at each charge that the defect held. A relaxation stops, often at its first step in the second functional, once it is predicted to gain under 4 meV more in the first or 8 meV in the second, and that gain is counted. One that runs out of steps may have up to 50 meV left. The size correction (after Kumagai and Oba) uses a static permittivity of 9.1 to 16.6 by axis.", "Where La has a partly filled d or f shell, its levels are less sure, since its structures and spins come from semilocal functionals, and a hybrid too can misplace such a shell.", "This La has its usual valence at a charge of +1, so at −1 the last electrons may be trapped on the host's atoms beside it. Only the nearest neighbours are listed, so longer bonds may be left out.", "In such a compound of Bi, HSE06's gap may be too wide as well as too narrow, and the levels' depths err with it.", "The remaining notes are on the crystal's structure and ground state.", "With spin–orbit coupling a gap in r²SCAN is usually too narrow, so it needn't be nearer the real one than the gap without."], "caution": "Some of these results are doubtful; see the notes after them.", "structure": {"cell": {"a": 5.8, "b": 12.925, "c": 5.674}, "sites": [["Sr", "4c", 0, 0.1029, 0.25], ["Bi", "4c", 0, 0.4217, 0.25], ["O", "8e", 0.268, 0, 0], ["Br", "4c", 0, 0.7555, 0.25]], "relaxed_in": "r²SCAN", "starting_structure": "a measured one from the Crystallography Open Database"}, "values": {"host_band_gap_eV": 4.25, "stable_charges": null, "transition_levels": [{"charges": "+1/-1", "above_valence_band_eV": null, "below_conduction_band_eV": null}]}, "ground_state": {"method": "r²SCAN", "program": "our DFT code", "energy_above_hull_meV_per_atom": 0, "magnetic_order": "none"}, "notes_on_the_results": {"notes": ["VASP then ran HSE06 on four of the defect's structures and on the perfect cell, with the atoms held. Those are the states that were stable in r²SCAN or might become so, with any other spin that lay lowest in PBEsol but that neither of the two could hold, and the hybrid hasn't tested any other charge. The valence-band top is the perfect cell's highest level, moved by r²SCAN's step from its k-point to the true top, and the gap of 4.3 eV is HSE06's by our DFT code. These values leave out spin–orbit coupling, which narrows the ground state's gap by 0.23 eV.", "As the Fermi level rises through the gap, the defect's charge seems to go from +1 to −1. (+1/−1) isn't settled: at a charge of 0, the study in r²SCAN, with self-interaction taken out, traps its electron, and the hybrid binds it less than that study does, and by under 0.6 eV if at all, on a structure from that study. Whatever that state's energy, the charges +1 and −1 cross 3.95 eV above the valence-band top and 0.30 eV below the conduction-band bottom, so the donor level is at least that deep. The charge of −1 may not be stable at all, since the state at a charge of 0 may lie lower.", "Counting from the valence-band top, the study from r²SCAN's energies, in the same gap, has (+1/0) at 3.55 eV. That study's energy at a charge of 0 isn't plain r²SCAN's, whose self-interaction tends to spread a carrier. The trapped electron's energy is taken from its orbital, as calculated in the same structure without that carrier.", "At a charge of +1, it has 4 O at 2.37 Å and 4 Br at 3.34 to 3.47 Å, where Sr had 4 O at 2.49 Å and 4 Br at 3.38 to 3.51 Å. At a charge of −1, it has 4 O at 2.20 to 2.49 Å and 4 Br at 3.47 to 3.52 Å, where Sr had 4 O at 2.49 Å and 4 Br at 3.38 to 3.51 Å.", "With self-interaction taken out, the study in r²SCAN traps an electron 0.70 eV from the conduction-band bottom, at a charge of 0. Methods can differ by half an eV or more on such a carrier, even on one structure.", "These further numbers aren't settled. A state at a charge of 0 isn't counted, since a carrier is bound less than in r²SCAN with its self-interaction taken out. If it is counted, then by HSE06's own states, at +1, 0 and −1, the metastable (+1/0) lies 0.26 eV below the conduction-band bottom.", "No starting structure put a second electron into the first one's distortion, so a state with two may lie lower than any here, which would deepen its level or add one.", "The remaining notes are on the crystal's structure and ground state.", "Without spin–orbit coupling, a wide gap in r²SCAN of an oxide of Bi is typically within about 10% of the measured edge of absorption."], "on_the_method": {"known_error": "Twenty donors' levels were 0.13 eV from measured ones on average, but the eight deeper than 0.1 eV were 0.3 off and the worst 1.2."}}, "run_times": {"this_property": ["Our DFT code, r²SCAN single point (10 atoms, 48 k-points): 7 s on 4 vCPUs (AMD EPYC).", "Our DFT code, HSE06 single point with band energies (10 atoms, 36 k-points, bands at 2 k-points): 43 s on 16 vCPUs (Intel Xeon).", "Our DFT code, r²SCAN single point with band energies (10 atoms, 90 k-points, bands at 4 k-points): 9 s on 4 vCPUs (Intel Xeon).", "Our DFT code, r²SCAN DFPT Γ-point phonons, permittivity and Born charges with their ground state (10 atoms, 48 k-points, further k-points of its own for the field's response): 22 s on 16 vCPUs (AMD EPYC).", "pydefect, finite-size charge corrections, 19 runs: 2 to 4 s each on 4 vCPUs (AMD EPYC), summing to 43 s.", "Its runs, timed or not, include those on the perfect crystal, and the semilocal search for the defect's structures."]}}